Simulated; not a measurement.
{"formula": "Zr2Co3Sn2", "space_group": "R3m", "property": "orbital make-up of the electronic states", "method": {"name": "r²SCAN, with Löwdin's projections of the states", "program": "our DFT code", "known_error": "In our tests on 61 crystals, our DFT code and VASP agreed within 0.05 eV on a centre and 1 point on a share nine times in ten, but another choice of orbitals often changes a share by 10 to 60% of itself, and typically moves a centre by 0.1 eV, or by 0.3 for an early metal's d and 0.7 for a metal's p."}, "notes": ["Our DFT code projects the states on free atoms' orbitals, made orthogonal by Löwdin's method, and our own script averages over energy, so counts and shares are approximate.", "A shell's centre is the mean energy of the middle 80% of its filled states, over all its element's atoms, and its marks are the means around their 10% and 90% points. Its count includes its share of the bonds, so a formally empty shell has one too.", "Energies are from the Fermi level, and states are counted down to −12 eV, or −17 for Zr 4d, Sn 5s and Sn 5p. A shell may have gaps between its marks, so its centre is a mean and needn't be a level. Weight in a distant band can pull a mark far out, and the centre too.", "Densities of states are of both spins, and are converged to about 5%, except beside narrow peaks and in dips. Those at the Fermi level are averaged over about 0.1 eV, so beside a steep edge they take in its tail.", "The rest of the states lies in shells that aren't named, such as most elements' outer s, or in no orbital, as between the atoms. Most metals' empty p shells aren't projected on, so their neighbours' counts and shares take in part of that weight.", "These states are calculated without spin–orbit coupling, which would split Sn 5p.", "The remaining notes are on the crystal's structure and ground state.", "r²SCAN puts the magnetic metals Cr, Fe and Co too low in energy beside many of their compounds, so one that has been made can seem unstable, most of all where that element is among its competing phases.", "r²SCAN can give a metal moments that are too large, or that the real one lacks, and can choose the wrong order."], "caution": "The crystal's structure or ground state is in some doubt; see the notes after the results.", "values": {"filled_shells": {"Zr 4d": {"electrons_per_atom": 3.2, "centre_eV": -2.43, "lower_mark_eV": -5.7, "upper_mark_eV": -0.7}, "Co 3d": {"electrons_per_atom": 7.9, "centre_eV": -1.98, "lower_mark_eV": -3.5, "upper_mark_eV": -0.9}, "Sn 5s": {"electrons_per_atom": 1.3, "centre_eV": -8.37, "lower_mark_eV": -9.5, "upper_mark_eV": -5.0}, "Sn 5p": {"electrons_per_atom": 3.1, "centre_eV": -3.35, "lower_mark_eV": -5.3, "upper_mark_eV": -1.1}}, "states_at_the_fermi_level_per_eV_per_atom": 0.62, "mean_states_per_eV_per_atom_in_ranges_from_the_fermi_level": {"−1.5 to 0 eV": 1.09, "−0.3 to 0 eV": 0.47, "0 to 0.3 eV": 0.45, "0 to 1.5 eV": 0.46}, "shares_at_the_fermi_level_percent": {"Co 3d": 55, "Zr 4d": 24, "Sn 5p": 13, "Sn 5s": 1, "the rest": 7}, "states_at_the_fermi_level_per_eV_per_atom_of_its_element": {"Zr 4d": 0.52, "Co 3d": 0.8, "Sn 5s": 0.013, "Sn 5p": 0.29}}, "structure": {"cell": {"a": 4.381, "c": 21.365}, "sites": [["Zr", "3a", 0, 0, 0], ["Zr", "3a", 0, 0, 0.4923], ["Co", "3a", 0, 0, 0.1237], ["Co", "3a", 0, 0, 0.619], ["Co", "3a", 0, 0, 0.8722], ["Sn", "3a", 0, 0, 0.2494], ["Sn", "3a", 0, 0, 0.7445]], "relaxed_in": "r²SCAN", "starting_structure": "a calculated one from the Open Quantum Materials Database"}, "ground_state": {"method": "r²SCAN", "program": "our DFT code", "energy_above_hull_meV_per_atom": 16, "magnetic_order": "antiferromagnetic"}, "notes_on_the_results": {"notes": ["Within 1.5 eV of the Fermi level the density of states, per eV and atom and averaged over about 0.1 eV, is highest (2.33) at the lower end of that range. Within 1.5 eV of the Fermi level it is lowest (0.075) at +0.40 eV.", "The remaining notes are on the crystal's structure and ground state.", "In its magnetic order, a distortion strains the crystal by up to 0.6% and shifts atoms by up to 0.03 Å, which is averaged out in the structure that is given."]}, "run_times": {"this_property": ["Our DFT code, r²SCAN single point with density of states (14 atoms, 200 k-points, 1,215-point k-mesh for the density of states, spin-polarised): 2.6 min on 16 vCPUs (AMD EPYC)."]}}